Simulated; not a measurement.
{"formula": "RbCd(NO2)3", "space_group": "R3", "property": "effective masses", "method": {"name": "r²SCAN without spin–orbit coupling or phonons, as the bare bands' conductivity masses, averaged over each edge's carriers at 300 K", "program": "The DFT code and BoltzTraP2 26.3.1"}, "notes": ["A carrier's mass is the harmonic mean over directions.", "The distance to the next band is the least at one k-point, among the states within 0.1 eV of the edge.", "Coordinates of k are in the reciprocal axes of the conventional cell.", "The remaining notes are on the crystal's structure and ground state.", "The gap in r²SCAN is typically 20 to 30% too narrow, by our tests."], "caution": "Some of these results are doubtful; see the notes after them.", "structure": {"cell": {"a": 7.627, "c": 9.189}, "sites": [["Rb", "3a", 0, 0, 0], ["Cd", "3a", 0, 0, 0.4649], ["N", "9b", 0.1719, 0.3877, 0.3082], ["O", "9b", 0.0032, 0.2339, 0.2833], ["O", "9b", 0.1091, 0.7329, 0.4137]], "relaxed_in": "r²SCAN", "starting_structure": "a measured one from the Crystallography Open Database"}, "values": {"electron_mass_mₑ": 23, "electron_masses_by_direction_mₑ": {"in the ab plane": 23, "along c": 24}, "electron_density_of_states_mass_mₑ": 29, "effective_density_of_conduction_states_at_300_K_per_cm3": 3.9e+21, "conduction_bottom_at": "near k = (0.29, 0.22, 0.67)", "distance_to_the_next_conduction_band_eV": 0.01, "hole_mass_mₑ": 1.8, "hole_masses_by_direction_mₑ": {"in the ab plane": 1.8, "along c": 1.9}, "hole_density_of_states_mass_mₑ": 7.9, "effective_density_of_valence_states_at_300_K_per_cm3": 5.6e+20, "valence_top_at": "Γ", "distance_to_the_next_valence_band_eV": 0.0}, "ground_state": {"method": "r²SCAN", "program": "dft", "energy_above_hull_meV_per_atom": 98, "magnetic_order": "none"}, "notes_on_the_results": {"notes": ["The conduction band comes within 0.02 eV of its bottom at the zone-boundary point k = (0.5, 0, 0.5) too.", "The valence band comes within 0.02 eV of its top at the zone-boundary point k = (0.5, 0, 0.5) too.", "Two bands meet at the valence top.", "The remaining notes are on the crystal's structure and ground state.", "Learned potentials relaxed some other structures of this formula and put them higher, and DFT didn't calculate them, so one may still be lower."], "on_the_method": {"known_error": "We have no test on bands as narrow as its electrons', whose masses depend strongly on the functional, and whose real carriers often hop as small polarons, while in our tests the holes' masses of nine semiconductors were 13% off HSE06's."}}, "run_times": {"this_property": ["r²SCAN single point with band energies, 2 runs (11 atoms, 54 k-points): 9 s (bands at 2 k-points) and 11 s (bands at 78 k-points) on 4 vCPUs (AMD EPYC).", "r²SCAN single point with band energies, 4 runs (11 atoms, 54 k-points): from 15 s (bands at 293 k-points) to 21 s (bands at 320 k-points) on 16 vCPUs (AMD EPYC), summing to 69 s.", "BoltzTraP2, band interpolation and Boltzmann transport (11 atoms, 5 bands, 599 irreducible k-points): 8 s on 4 vCPUs (AMD EPYC).", "Together these used 20 vCPU-minutes."]}}